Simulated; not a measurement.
{"series": "on β-Si₃N₄(0001) with 6.0 NH₂ and 6.0 NH per nm²: first M(C₅H₅)(NMe₂)₃ binds at N–H and loses NMe₂ as HNMe₂; and in this step NH₃ replaces the grafted group's NMe₂ with NH₂, releasing HNMe₂", "what_changes": "the central atom M", "about": "These values are gathered from the members' own records, and the series may have further members that aren't given here. A pair of members is compared in the methods that have both. The methods disagree on it if two put it in opposite orders, each by more than any stated margin, and it's otherwise too close to tell if one is within that margin. Signs are counted likewise. A percentage is null where the mean size is within the margin. Agreement between methods doesn't show that they're right.", "quantities": [{"quantity": "the barrier from the lowest earlier minimum on the surface to the saddle, in eV", "methods_and_checks": [{"for": ["Hf"], "about": "Plane-wave PAW DFT on slabs in the DFT code, with no zero-point terms. A learned potential proposed the structures, r²SCAN+rVV10 converged them, and any other method is a single point on those. This sort of step missed our check against measurements. Against 4 measured apparent activation energies, of silanes with silica's OH and of water with Al–CH₃, with zero-point terms added, r²SCAN+rVV10 was off by 0.27 eV on average (31% of their mean size), and too low in 2. On the same structures the error was 0.26 eV (30%) in HSE06-D3(BJ), 0.28 eV (33%) in rev-vdW-DF2, 0.48 eV (56%) in RPBE. Of 5 differences over 0.3 eV between those cases, r²SCAN+rVV10 had the right sign in 3, and was off by 0.45 eV (55%) on average. One reference was measured in supercritical CO₂, and one is our slope through two measured rates. No barrier of a metal precursor, or on a nitride, was checked. As a rough test of energies, one molecule's ligand exchanges in r²SCAN+rVV10 released this share of a whole cycle's measured heat, which includes the film's condensation: 72% for Al₂O₃. RPBE has no dispersion term, so can put a state that dispersion binds, as it does a large adsorbed molecule, far too high. The methods' agreement is therefore also counted without it."}, {"for": ["Zr"], "about": "Plane-wave PAW DFT on slabs in the DFT code, with no zero-point terms. A learned potential proposed the structures, r²SCAN+rVV10 converged them, and any other method is a single point on those. This sort of step missed our check against measurements. Against 4 measured apparent activation energies, of silanes with silica's OH and of water with Al–CH₃, with zero-point terms added, r²SCAN+rVV10 was off by 0.27 eV on average (31% of their mean size), and too low in 2. On the same structures the error was 0.26 eV (30%) in HSE06-D3(BJ), 0.28 eV (33%) in rev-vdW-DF2, 0.48 eV (56%) in RPBE. Of 5 differences over 0.3 eV between those cases, r²SCAN+rVV10 had the right sign in 3, and was off by 0.45 eV (55%) on average. One reference was measured in supercritical CO₂, and one is our slope through two measured rates. No barrier of a metal precursor, or on a nitride, was checked. As a rough test of energies, one molecule's ligand exchanges in r²SCAN+rVV10 released this share of a whole cycle's measured heat, which includes the film's condensation: 72% for Al₂O₃. RPBE has no dispersion term, so can put a state that dispersion binds, as it does a large adsorbed molecule, far too high. The methods' agreement is therefore also counted without it. A value “on a cluster” is a hybrid's on the slab, corrected to the named method on a cluster that is cut from it, and so isn't independent of that hybrid's."}], "members": [{"member": "Hf", "r²SCAN+rVV10": 0.76, "HSE06-D3(BJ)": 0.79, "rev-vdW-DF2": 0.73, "RPBE": 0.7, "ωB97M-V": 0.86}, {"member": "Zr", "r²SCAN+rVV10": 0.75, "CCSD(T) on a cluster": 0.83, "HSE06-D3(BJ)": 0.77, "rev-vdW-DF2": 0.71, "RPBE": 0.68, "ωB97M-V": 0.85}], "agreement": {"margin": 0.03, "all methods but RPBE and CCSD(T) on a cluster": {"on_each_member's_sign": {"agree": 2, "disagree": 0}, "on_each_pair's_order": {"agree": 0, "disagree": 0, "too_close_to_tell": 1}}, "all methods": {"on_each_member's_sign": {"agree": 2, "disagree": 0}, "on_each_pair's_order": {"agree": 0, "disagree": 0, "too_close_to_tell": 1}}, "HSE06-D3(BJ) against r²SCAN+rVV10": {"on_each_member's_sign": {"agree": 2, "disagree": 0}, "on_each_pair's_order": {"agree": 0, "disagree": 0, "too_close_to_tell": 1}, "mean_difference": 0.025, "mean_absolute_difference_as_percent_of_the_mean_size": 3.3, "mean_absolute_difference_in_changes_between_members_as_percent_of_their_mean_size": null}, "rev-vdW-DF2 against r²SCAN+rVV10": {"on_each_member's_sign": {"agree": 2, "disagree": 0}, "on_each_pair's_order": {"agree": 0, "disagree": 0, "too_close_to_tell": 1}, "mean_difference": -0.035, "mean_absolute_difference_as_percent_of_the_mean_size": 4.6, "mean_absolute_difference_in_changes_between_members_as_percent_of_their_mean_size": null}, "ωB97M-V against r²SCAN+rVV10": {"on_each_member's_sign": {"agree": 2, "disagree": 0}, "on_each_pair's_order": {"agree": 0, "disagree": 0, "too_close_to_tell": 1}, "mean_difference": 0.1, "mean_absolute_difference_as_percent_of_the_mean_size": 13.2, "mean_absolute_difference_in_changes_between_members_as_percent_of_their_mean_size": null}, "RPBE against r²SCAN+rVV10": {"on_each_member's_sign": {"agree": 2, "disagree": 0}, "on_each_pair's_order": {"agree": 0, "disagree": 0, "too_close_to_tell": 1}, "mean_difference": -0.065, "mean_absolute_difference_as_percent_of_the_mean_size": 8.6, "mean_absolute_difference_in_changes_between_members_as_percent_of_their_mean_size": null}}}, {"quantity": "the largest rise on the whole way from the reactants to the products, any desorption included, in eV", "methods_and_checks": [{"for": ["Hf"], "about": "Plane-wave PAW DFT on slabs in the DFT code, with no zero-point terms. A learned potential proposed the structures, r²SCAN+rVV10 converged them, and any other method is a single point on those. This sort of step missed our check against measurements. Against 4 measured apparent activation energies, of silanes with silica's OH and of water with Al–CH₃, with zero-point terms added, r²SCAN+rVV10 was off by 0.27 eV on average (31% of their mean size), and too low in 2. On the same structures the error was 0.26 eV (30%) in HSE06-D3(BJ), 0.28 eV (33%) in rev-vdW-DF2, 0.48 eV (56%) in RPBE. Of 5 differences over 0.3 eV between those cases, r²SCAN+rVV10 had the right sign in 3, and was off by 0.45 eV (55%) on average. One reference was measured in supercritical CO₂, and one is our slope through two measured rates. No barrier of a metal precursor, or on a nitride, was checked. As a rough test of energies, one molecule's ligand exchanges in r²SCAN+rVV10 released this share of a whole cycle's measured heat, which includes the film's condensation: 72% for Al₂O₃. RPBE has no dispersion term, so can put a state that dispersion binds, as it does a large adsorbed molecule, far too high. The methods' agreement is therefore also counted without it."}, {"for": ["Zr"], "about": "Plane-wave PAW DFT on slabs in the DFT code, with no zero-point terms. A learned potential proposed the structures, r²SCAN+rVV10 converged them, and any other method is a single point on those. This sort of step missed our check against measurements. Against 4 measured apparent activation energies, of silanes with silica's OH and of water with Al–CH₃, with zero-point terms added, r²SCAN+rVV10 was off by 0.27 eV on average (31% of their mean size), and too low in 2. On the same structures the error was 0.26 eV (30%) in HSE06-D3(BJ), 0.28 eV (33%) in rev-vdW-DF2, 0.48 eV (56%) in RPBE. Of 5 differences over 0.3 eV between those cases, r²SCAN+rVV10 had the right sign in 3, and was off by 0.45 eV (55%) on average. One reference was measured in supercritical CO₂, and one is our slope through two measured rates. No barrier of a metal precursor, or on a nitride, was checked. As a rough test of energies, one molecule's ligand exchanges in r²SCAN+rVV10 released this share of a whole cycle's measured heat, which includes the film's condensation: 72% for Al₂O₃. RPBE has no dispersion term, so can put a state that dispersion binds, as it does a large adsorbed molecule, far too high. The methods' agreement is therefore also counted without it. A value “on a cluster” is a hybrid's on the slab, corrected to the named method on a cluster that is cut from it, and so isn't independent of that hybrid's."}], "members": [{"member": "Hf", "r²SCAN+rVV10": 0.76, "HSE06-D3(BJ)": 0.79, "rev-vdW-DF2": 0.73, "RPBE": 1.07, "ωB97M-V": 0.86}, {"member": "Zr", "r²SCAN+rVV10": 0.75, "CCSD(T) on a cluster": 0.83, "HSE06-D3(BJ)": 0.77, "rev-vdW-DF2": 0.71, "RPBE": 0.98, "ωB97M-V": 0.85}], "agreement": {"margin": 0.03, "all methods but RPBE and CCSD(T) on a cluster": {"on_each_member's_sign": {"agree": 2, "disagree": 0}, "on_each_pair's_order": {"agree": 0, "disagree": 0, "too_close_to_tell": 1}}, "all methods": {"on_each_member's_sign": {"agree": 2, "disagree": 0}, "on_each_pair's_order": {"agree": 0, "disagree": 0, "too_close_to_tell": 1}}, "HSE06-D3(BJ) against r²SCAN+rVV10": {"on_each_member's_sign": {"agree": 2, "disagree": 0}, "on_each_pair's_order": {"agree": 0, "disagree": 0, "too_close_to_tell": 1}, "mean_difference": 0.025, "mean_absolute_difference_as_percent_of_the_mean_size": 3.3, "mean_absolute_difference_in_changes_between_members_as_percent_of_their_mean_size": null}, "rev-vdW-DF2 against r²SCAN+rVV10": {"on_each_member's_sign": {"agree": 2, "disagree": 0}, "on_each_pair's_order": {"agree": 0, "disagree": 0, "too_close_to_tell": 1}, "mean_difference": -0.035, "mean_absolute_difference_as_percent_of_the_mean_size": 4.6, "mean_absolute_difference_in_changes_between_members_as_percent_of_their_mean_size": null}, "ωB97M-V against r²SCAN+rVV10": {"on_each_member's_sign": {"agree": 2, "disagree": 0}, "on_each_pair's_order": {"agree": 0, "disagree": 0, "too_close_to_tell": 1}, "mean_difference": 0.1, "mean_absolute_difference_as_percent_of_the_mean_size": 13.2, "mean_absolute_difference_in_changes_between_members_as_percent_of_their_mean_size": null}, "RPBE against r²SCAN+rVV10": {"on_each_member's_sign": {"agree": 2, "disagree": 0}, "on_each_pair's_order": {"agree": 0, "disagree": 0, "too_close_to_tell": 1}, "mean_difference": 0.27, "mean_absolute_difference_as_percent_of_the_mean_size": 35.8, "mean_absolute_difference_in_changes_between_members_as_percent_of_their_mean_size": null}}}, {"quantity": "the saddle's energy from the gas, in eV", "methods_and_checks": [{"for": ["Hf"], "about": "Plane-wave PAW DFT on slabs in the DFT code, with no zero-point terms. A learned potential proposed the structures, r²SCAN+rVV10 converged them, and any other method is a single point on those. This sort of step missed our check against measurements. Against 4 measured apparent activation energies, of silanes with silica's OH and of water with Al–CH₃, with zero-point terms added, r²SCAN+rVV10 was off by 0.27 eV on average (31% of their mean size), and too low in 2. On the same structures the error was 0.26 eV (30%) in HSE06-D3(BJ), 0.28 eV (33%) in rev-vdW-DF2, 0.48 eV (56%) in RPBE. Of 5 differences over 0.3 eV between those cases, r²SCAN+rVV10 had the right sign in 3, and was off by 0.45 eV (55%) on average. One reference was measured in supercritical CO₂, and one is our slope through two measured rates. No barrier of a metal precursor, or on a nitride, was checked. As a rough test of energies, one molecule's ligand exchanges in r²SCAN+rVV10 released this share of a whole cycle's measured heat, which includes the film's condensation: 72% for Al₂O₃. RPBE has no dispersion term, so can put a state that dispersion binds, as it does a large adsorbed molecule, far too high. The methods' agreement is therefore also counted without it."}, {"for": ["Zr"], "about": "Plane-wave PAW DFT on slabs in the DFT code, with no zero-point terms. A learned potential proposed the structures, r²SCAN+rVV10 converged them, and any other method is a single point on those. This sort of step missed our check against measurements. Against 4 measured apparent activation energies, of silanes with silica's OH and of water with Al–CH₃, with zero-point terms added, r²SCAN+rVV10 was off by 0.27 eV on average (31% of their mean size), and too low in 2. On the same structures the error was 0.26 eV (30%) in HSE06-D3(BJ), 0.28 eV (33%) in rev-vdW-DF2, 0.48 eV (56%) in RPBE. Of 5 differences over 0.3 eV between those cases, r²SCAN+rVV10 had the right sign in 3, and was off by 0.45 eV (55%) on average. One reference was measured in supercritical CO₂, and one is our slope through two measured rates. No barrier of a metal precursor, or on a nitride, was checked. As a rough test of energies, one molecule's ligand exchanges in r²SCAN+rVV10 released this share of a whole cycle's measured heat, which includes the film's condensation: 72% for Al₂O₃. RPBE has no dispersion term, so can put a state that dispersion binds, as it does a large adsorbed molecule, far too high. The methods' agreement is therefore also counted without it. A value “on a cluster” is a hybrid's on the slab, corrected to the named method on a cluster that is cut from it, and so isn't independent of that hybrid's."}], "members": [{"member": "Hf", "r²SCAN+rVV10": 0.38, "HSE06-D3(BJ)": 0.47, "rev-vdW-DF2": 0.45, "RPBE": 1.07, "ωB97M-V": 0.49}, {"member": "Zr", "r²SCAN+rVV10": 0.34, "CCSD(T) on a cluster": 0.47, "HSE06-D3(BJ)": 0.45, "rev-vdW-DF2": 0.42, "RPBE": 0.98, "ωB97M-V": 0.46}], "agreement": {"margin": 0.03, "all methods but RPBE and CCSD(T) on a cluster": {"on_each_member's_sign": {"agree": 2, "disagree": 0}, "on_each_pair's_order": {"agree": 0, "disagree": 0, "too_close_to_tell": 1}}, "all methods": {"on_each_member's_sign": {"agree": 2, "disagree": 0}, "on_each_pair's_order": {"agree": 0, "disagree": 0, "too_close_to_tell": 1}}, "HSE06-D3(BJ) against r²SCAN+rVV10": {"on_each_member's_sign": {"agree": 2, "disagree": 0}, "on_each_pair's_order": {"agree": 0, "disagree": 0, "too_close_to_tell": 1}, "mean_difference": 0.1, "mean_absolute_difference_as_percent_of_the_mean_size": 27.8, "mean_absolute_difference_in_changes_between_members_as_percent_of_their_mean_size": 50.0}, "rev-vdW-DF2 against r²SCAN+rVV10": {"on_each_member's_sign": {"agree": 2, "disagree": 0}, "on_each_pair's_order": {"agree": 0, "disagree": 0, "too_close_to_tell": 1}, "mean_difference": 0.075, "mean_absolute_difference_as_percent_of_the_mean_size": 20.8, "mean_absolute_difference_in_changes_between_members_as_percent_of_their_mean_size": 25.0}, "ωB97M-V against r²SCAN+rVV10": {"on_each_member's_sign": {"agree": 2, "disagree": 0}, "on_each_pair's_order": {"agree": 0, "disagree": 0, "too_close_to_tell": 1}, "mean_difference": 0.115, "mean_absolute_difference_as_percent_of_the_mean_size": 31.9, "mean_absolute_difference_in_changes_between_members_as_percent_of_their_mean_size": 25.0}, "RPBE against r²SCAN+rVV10": {"on_each_member's_sign": {"agree": 2, "disagree": 0}, "on_each_pair's_order": {"agree": 1, "disagree": 0}, "mean_difference": 0.665, "mean_absolute_difference_as_percent_of_the_mean_size": 184.7, "mean_absolute_difference_in_changes_between_members_as_percent_of_their_mean_size": 125.0}}}, {"quantity": "the adsorption energy, in eV", "methods_and_checks": [{"for": ["Hf"], "about": "Plane-wave PAW DFT on slabs in the DFT code, with no zero-point terms. A learned potential proposed the structures, r²SCAN+rVV10 converged them, and any other method is a single point on those. This sort of step missed our check against measurements. Against 4 measured apparent activation energies, of silanes with silica's OH and of water with Al–CH₃, with zero-point terms added, r²SCAN+rVV10 was off by 0.27 eV on average (31% of their mean size), and too low in 2. On the same structures the error was 0.26 eV (30%) in HSE06-D3(BJ), 0.28 eV (33%) in rev-vdW-DF2, 0.48 eV (56%) in RPBE. Of 5 differences over 0.3 eV between those cases, r²SCAN+rVV10 had the right sign in 3, and was off by 0.45 eV (55%) on average. One reference was measured in supercritical CO₂, and one is our slope through two measured rates. No barrier of a metal precursor, or on a nitride, was checked. As a rough test of energies, one molecule's ligand exchanges in r²SCAN+rVV10 released this share of a whole cycle's measured heat, which includes the film's condensation: 72% for Al₂O₃. RPBE has no dispersion term, so can put a state that dispersion binds, as it does a large adsorbed molecule, far too high. The methods' agreement is therefore also counted without it."}, {"for": ["Zr"], "about": "Plane-wave PAW DFT on slabs in the DFT code, with no zero-point terms. A learned potential proposed the structures, r²SCAN+rVV10 converged them, and any other method is a single point on those. This sort of step missed our check against measurements. Against 4 measured apparent activation energies, of silanes with silica's OH and of water with Al–CH₃, with zero-point terms added, r²SCAN+rVV10 was off by 0.27 eV on average (31% of their mean size), and too low in 2. On the same structures the error was 0.26 eV (30%) in HSE06-D3(BJ), 0.28 eV (33%) in rev-vdW-DF2, 0.48 eV (56%) in RPBE. Of 5 differences over 0.3 eV between those cases, r²SCAN+rVV10 had the right sign in 3, and was off by 0.45 eV (55%) on average. One reference was measured in supercritical CO₂, and one is our slope through two measured rates. No barrier of a metal precursor, or on a nitride, was checked. As a rough test of energies, one molecule's ligand exchanges in r²SCAN+rVV10 released this share of a whole cycle's measured heat, which includes the film's condensation: 72% for Al₂O₃. RPBE has no dispersion term, so can put a state that dispersion binds, as it does a large adsorbed molecule, far too high. The methods' agreement is therefore also counted without it. A value “on a cluster” is a hybrid's on the slab, corrected to the named method on a cluster that is cut from it, and so isn't independent of that hybrid's."}], "members": [{"member": "Hf", "r²SCAN+rVV10": -0.38, "HSE06-D3(BJ)": -0.33, "rev-vdW-DF2": -0.27, "RPBE": 0.37, "ωB97M-V": -0.37}, {"member": "Zr", "r²SCAN+rVV10": -0.4, "CCSD(T) on a cluster": -0.37, "HSE06-D3(BJ)": -0.32, "rev-vdW-DF2": -0.3, "RPBE": 0.3, "ωB97M-V": -0.38}], "agreement": {"margin": 0.03, "all methods but RPBE and CCSD(T) on a cluster": {"on_each_member's_sign": {"agree": 2, "disagree": 0}, "on_each_pair's_order": {"agree": 0, "disagree": 0, "too_close_to_tell": 1}}, "all methods": {"on_each_member's_sign": {"agree": 0, "disagree": 2}, "on_each_pair's_order": {"agree": 0, "disagree": 0, "too_close_to_tell": 1}}, "HSE06-D3(BJ) against r²SCAN+rVV10": {"on_each_member's_sign": {"agree": 2, "disagree": 0}, "on_each_pair's_order": {"agree": 0, "disagree": 0, "too_close_to_tell": 1}, "mean_difference": 0.065, "mean_absolute_difference_as_percent_of_the_mean_size": 16.7, "mean_absolute_difference_in_changes_between_members_as_percent_of_their_mean_size": null}, "rev-vdW-DF2 against r²SCAN+rVV10": {"on_each_member's_sign": {"agree": 2, "disagree": 0}, "on_each_pair's_order": {"agree": 0, "disagree": 0, "too_close_to_tell": 1}, "mean_difference": 0.105, "mean_absolute_difference_as_percent_of_the_mean_size": 26.9, "mean_absolute_difference_in_changes_between_members_as_percent_of_their_mean_size": null}, "ωB97M-V against r²SCAN+rVV10": {"on_each_member's_sign": {"agree": 2, "disagree": 0}, "on_each_pair's_order": {"agree": 0, "disagree": 0, "too_close_to_tell": 1}, "mean_difference": 0.015, "mean_absolute_difference_as_percent_of_the_mean_size": 3.8, "mean_absolute_difference_in_changes_between_members_as_percent_of_their_mean_size": null}, "RPBE against r²SCAN+rVV10": {"on_each_member's_sign": {"agree": 0, "disagree": 2}, "on_each_pair's_order": {"agree": 0, "disagree": 0, "too_close_to_tell": 1}, "mean_difference": 0.725, "mean_absolute_difference_as_percent_of_the_mean_size": 185.9, "mean_absolute_difference_in_changes_between_members_as_percent_of_their_mean_size": null}}}, {"quantity": "the reaction energy, in eV", "methods_and_checks": [{"for": ["Hf"], "about": "Plane-wave PAW DFT on slabs in the DFT code, with no zero-point terms. A learned potential proposed the structures, r²SCAN+rVV10 converged them, and any other method is a single point on those. This sort of step missed our check against measurements. Against 4 measured apparent activation energies, of silanes with silica's OH and of water with Al–CH₃, with zero-point terms added, r²SCAN+rVV10 was off by 0.27 eV on average (31% of their mean size), and too low in 2. On the same structures the error was 0.26 eV (30%) in HSE06-D3(BJ), 0.28 eV (33%) in rev-vdW-DF2, 0.48 eV (56%) in RPBE. Of 5 differences over 0.3 eV between those cases, r²SCAN+rVV10 had the right sign in 3, and was off by 0.45 eV (55%) on average. One reference was measured in supercritical CO₂, and one is our slope through two measured rates. No barrier of a metal precursor, or on a nitride, was checked. As a rough test of energies, one molecule's ligand exchanges in r²SCAN+rVV10 released this share of a whole cycle's measured heat, which includes the film's condensation: 72% for Al₂O₃. RPBE has no dispersion term, so can put a state that dispersion binds, as it does a large adsorbed molecule, far too high. The methods' agreement is therefore also counted without it."}, {"for": ["Zr"], "about": "Plane-wave PAW DFT on slabs in the DFT code, with no zero-point terms. A learned potential proposed the structures, r²SCAN+rVV10 converged them, and any other method is a single point on those. This sort of step missed our check against measurements. Against 4 measured apparent activation energies, of silanes with silica's OH and of water with Al–CH₃, with zero-point terms added, r²SCAN+rVV10 was off by 0.27 eV on average (31% of their mean size), and too low in 2. On the same structures the error was 0.26 eV (30%) in HSE06-D3(BJ), 0.28 eV (33%) in rev-vdW-DF2, 0.48 eV (56%) in RPBE. Of 5 differences over 0.3 eV between those cases, r²SCAN+rVV10 had the right sign in 3, and was off by 0.45 eV (55%) on average. One reference was measured in supercritical CO₂, and one is our slope through two measured rates. No barrier of a metal precursor, or on a nitride, was checked. As a rough test of energies, one molecule's ligand exchanges in r²SCAN+rVV10 released this share of a whole cycle's measured heat, which includes the film's condensation: 72% for Al₂O₃. RPBE has no dispersion term, so can put a state that dispersion binds, as it does a large adsorbed molecule, far too high. The methods' agreement is therefore also counted without it. A value “on a cluster” is a hybrid's on the slab, corrected to the named method on a cluster that is cut from it, and so isn't independent of that hybrid's."}], "members": [{"member": "Hf", "r²SCAN+rVV10": -0.15, "HSE06-D3(BJ)": -0.18, "rev-vdW-DF2": -0.17, "RPBE": -0.56, "ωB97M-V": -0.13}, {"member": "Zr", "r²SCAN+rVV10": -0.07, "HSE06-D3(BJ)": -0.1, "rev-vdW-DF2": -0.1, "RPBE": -0.53, "ωB97M-V": -0.07}], "agreement": {"margin": 0.03, "all methods but RPBE": {"on_each_member's_sign": {"agree": 2, "disagree": 0}, "on_each_pair's_order": {"agree": 1, "disagree": 0}}, "all methods": {"on_each_member's_sign": {"agree": 2, "disagree": 0}, "on_each_pair's_order": {"agree": 0, "disagree": 0, "too_close_to_tell": 1}}, "HSE06-D3(BJ) against r²SCAN+rVV10": {"on_each_member's_sign": {"agree": 2, "disagree": 0}, "on_each_pair's_order": {"agree": 1, "disagree": 0}, "mean_difference": -0.03, "mean_absolute_difference_as_percent_of_the_mean_size": 27.3, "mean_absolute_difference_in_changes_between_members_as_percent_of_their_mean_size": 0.0}, "rev-vdW-DF2 against r²SCAN+rVV10": {"on_each_member's_sign": {"agree": 2, "disagree": 0}, "on_each_pair's_order": {"agree": 1, "disagree": 0}, "mean_difference": -0.025, "mean_absolute_difference_as_percent_of_the_mean_size": 22.7, "mean_absolute_difference_in_changes_between_members_as_percent_of_their_mean_size": 12.5}, "ωB97M-V against r²SCAN+rVV10": {"on_each_member's_sign": {"agree": 2, "disagree": 0}, "on_each_pair's_order": {"agree": 1, "disagree": 0}, "mean_difference": 0.01, "mean_absolute_difference_as_percent_of_the_mean_size": 9.1, "mean_absolute_difference_in_changes_between_members_as_percent_of_their_mean_size": 25.0}, "RPBE against r²SCAN+rVV10": {"on_each_member's_sign": {"agree": 2, "disagree": 0}, "on_each_pair's_order": {"agree": 0, "disagree": 0, "too_close_to_tell": 1}, "mean_difference": -0.435, "mean_absolute_difference_as_percent_of_the_mean_size": 395.5, "mean_absolute_difference_in_changes_between_members_as_percent_of_their_mean_size": 62.5}}}]}